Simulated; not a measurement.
{"series": "Gases splitting across Se–Se in amorphous GeSe₂", "what_changes": "the gas", "about": "These values are gathered from the members' own records, and the series may have further members that aren't given here. A pair of members is compared in the methods that have both. The methods disagree on it if two put it in opposite orders, each by more than any stated margin, and it's otherwise too close to tell if one is within that margin. Signs are counted likewise. A percentage is null where the mean size is within the margin. Agreement between methods doesn't show that they're right.", "quantities": [{"quantity": "the lowest top over the free gas, in eV", "methods_and_checks": ["Plane-wave PAW DFT in VASP 6.6.1, at Γ, in periodic amorphous cells with no surface, which a learned potential quenched or annealed and DFT relaxed. The learned potential PET-MAD searched the bonds, and r²SCAN+rVV10 repeated a few. The other methods are single points at its structures. A molecule H–Y splits across a bond M–X, to give M–Y and X–H. It reacts, with no second one to help it, and energies have no zero-point term. A top is a path's highest saddle, and its barrier counts from the lowest minimum found before it, inside the film. A lowest value is among the few bonds that DFT repeated, and a typical one is a mean over about three near the potential's median. Energies over the free gas include the strain of making room in a cell of fixed volume, which a surface would spare, and which can outweigh the bonds' own energies in a dense film or for a large molecule. At a metal, Y usually ends among several cations, of which M is only one and needn't be the nearest, so a film's different bonds can give much the same products. In a silicate X may have no second Si, so that the reaction there cuts no bridge between two Si. These reactions missed our thin check against measurements: the lowest energies of reaction were about 1.1 eV (530%) too low, the measured ones lay between our lowest and typical ones, and one of three orders was wrong. In small molecules all four functionals put such tops about 0.2 eV (15%) under CCSD(T)'s, so their agreement doesn't bound the error. A typical value is also unsure by about 0.2 eV (11 to 27%), from the choice of bonds. In films with a metal, a harder search moved values by up to 0.4 eV (about half their size), and a large molecule's typical ones by far more."], "members": [{"member": "H₂", "note": "The path's stretches weren't all joined by saddles' own descents, so it may have a further hump.", "r²SCAN+rVV10": 0.87, "r²SCAN": 0.96, "rev-vdW-DF2": 0.85, "PBE0-D3(BJ)": 1.12}, {"member": "NH₃", "note": "None is given, as at a bond that DFT didn't try or didn't finish the potential puts the path 0.4 eV or more under DFT's lowest. Of the 4 bonds studied, the molecule gives products that would hardly last at 1."}, {"member": "H₂O", "r²SCAN+rVV10": 1.27, "r²SCAN": 1.47, "rev-vdW-DF2": 1.31, "PBE0-D3(BJ)": 1.35}, {"member": "CH₃OH", "note": "The path's stretches weren't all joined by saddles' own descents, so it may have a further hump. The path's own end is only 0.15 eV under its top, so the way on to the products' lowest form may pass higher.", "r²SCAN+rVV10": 1.3, "r²SCAN": 1.68, "rev-vdW-DF2": 1.24, "PBE0-D3(BJ)": 1.44}, {"member": "HF", "r²SCAN+rVV10": 0.87, "r²SCAN": 1.01, "rev-vdW-DF2": 0.81, "PBE0-D3(BJ)": 1.11}, {"member": "H₂S", "note": "The path's stretches weren't all joined by saddles' own descents, so it may have a further hump.", "r²SCAN+rVV10": 0.72, "r²SCAN": 1.01, "rev-vdW-DF2": 0.6, "PBE0-D3(BJ)": 0.73}, {"member": "HCl", "note": "M and X stay bonded.", "r²SCAN+rVV10": 0.97, "r²SCAN": 1.22, "rev-vdW-DF2": 0.85, "PBE0-D3(BJ)": 1.09}, {"member": "HBr", "r²SCAN+rVV10": 0.67, "r²SCAN": 0.97, "rev-vdW-DF2": 0.55, "PBE0-D3(BJ)": 0.71}], "agreement": {"margin": 0.1, "all methods": {"on_each_member's_sign": {"agree": 7, "disagree": 0}, "on_each_pair's_order": {"agree": 12, "disagree": 0, "too_close_to_tell": 9}}, "r²SCAN against r²SCAN+rVV10": {"on_each_member's_sign": {"agree": 7, "disagree": 0}, "on_each_pair's_order": {"agree": 12, "disagree": 0, "too_close_to_tell": 9}, "mean_difference": 0.236, "mean_absolute_difference_as_percent_of_the_mean_size": 24.7, "mean_absolute_difference_in_changes_between_members_as_percent_of_their_mean_size": 41.4}, "rev-vdW-DF2 against r²SCAN+rVV10": {"on_each_member's_sign": {"agree": 7, "disagree": 0}, "on_each_pair's_order": {"agree": 16, "disagree": 0, "too_close_to_tell": 5}, "mean_difference": -0.0657, "mean_absolute_difference_as_percent_of_the_mean_size": 8.1, "mean_absolute_difference_in_changes_between_members_as_percent_of_their_mean_size": 23.9}, "PBE0-D3(BJ) against r²SCAN+rVV10": {"on_each_member's_sign": {"agree": 7, "disagree": 0}, "on_each_pair's_order": {"agree": 16, "disagree": 0, "too_close_to_tell": 5}, "mean_difference": 0.126, "mean_absolute_difference_as_percent_of_the_mean_size": 13.2, "mean_absolute_difference_in_changes_between_members_as_percent_of_their_mean_size": 38.2}}}, {"quantity": "the barrier at the bond with the lowest top, in eV", "methods_and_checks": ["Plane-wave PAW DFT in VASP 6.6.1, at Γ, in periodic amorphous cells with no surface, which a learned potential quenched or annealed and DFT relaxed. The learned potential PET-MAD searched the bonds, and r²SCAN+rVV10 repeated a few. The other methods are single points at its structures. A molecule H–Y splits across a bond M–X, to give M–Y and X–H. It reacts, with no second one to help it, and energies have no zero-point term. A top is a path's highest saddle, and its barrier counts from the lowest minimum found before it, inside the film. A lowest value is among the few bonds that DFT repeated, and a typical one is a mean over about three near the potential's median. Energies over the free gas include the strain of making room in a cell of fixed volume, which a surface would spare, and which can outweigh the bonds' own energies in a dense film or for a large molecule. At a metal, Y usually ends among several cations, of which M is only one and needn't be the nearest, so a film's different bonds can give much the same products. In a silicate X may have no second Si, so that the reaction there cuts no bridge between two Si. These reactions missed our thin check against measurements: the lowest energies of reaction were about 1.1 eV (530%) too low, the measured ones lay between our lowest and typical ones, and one of three orders was wrong. In small molecules all four functionals put such tops about 0.2 eV (15%) under CCSD(T)'s, so their agreement doesn't bound the error. A typical value is also unsure by about 0.2 eV (11 to 27%), from the choice of bonds. In films with a metal, a harder search moved values by up to 0.4 eV (about half their size), and a large molecule's typical ones by far more."], "members": [{"member": "H₂", "note": "The path's stretches weren't all joined by saddles' own descents, so it may have a further hump.", "r²SCAN+rVV10": 0.97, "r²SCAN": 0.99, "rev-vdW-DF2": 0.96, "PBE0-D3(BJ)": 1.26}, {"member": "NH₃", "note": "None is given, as at a bond that DFT didn't try or didn't finish the potential puts the path 0.4 eV or more under DFT's lowest. Of the 4 bonds studied, the molecule gives products that would hardly last at 1."}, {"member": "H₂O", "r²SCAN+rVV10": 1.28, "r²SCAN": 1.29, "rev-vdW-DF2": 1.28, "PBE0-D3(BJ)": 1.31}, {"member": "CH₃OH", "note": "The path's stretches weren't all joined by saddles' own descents, so it may have a further hump. The path's own end is only 0.15 eV under its top, so the way on to the products' lowest form may pass higher.", "r²SCAN+rVV10": 1.69, "r²SCAN": 1.7, "rev-vdW-DF2": 1.57, "PBE0-D3(BJ)": 1.76}, {"member": "HF", "note": "A rearrangement of the film's own is taken out of it. ", "r²SCAN+rVV10": 1.25, "r²SCAN": 1.27, "rev-vdW-DF2": 1.15, "PBE0-D3(BJ)": 1.41}, {"member": "H₂S", "note": "The path's stretches weren't all joined by saddles' own descents, so it may have a further hump.", "r²SCAN+rVV10": 1.2, "r²SCAN": 1.19, "rev-vdW-DF2": 1.09, "PBE0-D3(BJ)": 1.31}, {"member": "HCl", "note": "M and X stay bonded.", "r²SCAN": 1.41, "rev-vdW-DF2": 1.29, "PBE0-D3(BJ)": 1.55}, {"member": "HBr", "r²SCAN+rVV10": 1.13, "r²SCAN": 1.13, "rev-vdW-DF2": 1.05, "PBE0-D3(BJ)": 1.25}]}, {"quantity": "the lowest energy of reaction, in eV", "methods_and_checks": ["Plane-wave PAW DFT in VASP 6.6.1, at Γ, in periodic amorphous cells with no surface, which a learned potential quenched or annealed and DFT relaxed. The learned potential PET-MAD searched the bonds, and r²SCAN+rVV10 repeated a few. The other methods are single points at its structures. A molecule H–Y splits across a bond M–X, to give M–Y and X–H. It reacts, with no second one to help it, and energies have no zero-point term. A top is a path's highest saddle, and its barrier counts from the lowest minimum found before it, inside the film. A lowest value is among the few bonds that DFT repeated, and a typical one is a mean over about three near the potential's median. Energies over the free gas include the strain of making room in a cell of fixed volume, which a surface would spare, and which can outweigh the bonds' own energies in a dense film or for a large molecule. At a metal, Y usually ends among several cations, of which M is only one and needn't be the nearest, so a film's different bonds can give much the same products. In a silicate X may have no second Si, so that the reaction there cuts no bridge between two Si. These reactions missed our thin check against measurements: the lowest energies of reaction were about 1.1 eV (530%) too low, the measured ones lay between our lowest and typical ones, and one of three orders was wrong. In small molecules all four functionals put such tops about 0.2 eV (15%) under CCSD(T)'s, so their agreement doesn't bound the error. A typical value is also unsure by about 0.2 eV (11 to 27%), from the choice of bonds. In films with a metal, a harder search moved values by up to 0.4 eV (about half their size), and a large molecule's typical ones by far more."], "members": [{"member": "H₂", "r²SCAN+rVV10": -0.31, "r²SCAN": -0.23, "rev-vdW-DF2": -0.1, "PBE0-D3(BJ)": -0.41}, {"member": "NH₃", "r²SCAN+rVV10": 0.63, "r²SCAN": 0.85, "rev-vdW-DF2": 0.73, "PBE0-D3(BJ)": 0.58}, {"member": "H₂O", "note": "A rearrangement of the film's own is taken out of it. M and X stay bonded.", "r²SCAN+rVV10": 0.78, "r²SCAN": 0.98, "rev-vdW-DF2": 0.78, "PBE0-D3(BJ)": 0.86}, {"member": "CH₃OH", "r²SCAN+rVV10": 0.68, "r²SCAN": 1.01, "rev-vdW-DF2": 0.68, "PBE0-D3(BJ)": 0.77}, {"member": "HF", "r²SCAN+rVV10": 0.74, "r²SCAN": 0.89, "rev-vdW-DF2": 0.71, "PBE0-D3(BJ)": 0.93}, {"member": "H₂S", "r²SCAN+rVV10": -0.08, "r²SCAN": 0.22, "rev-vdW-DF2": -0.04, "PBE0-D3(BJ)": -0.2}, {"member": "HCl", "note": "M and X stay bonded.", "r²SCAN+rVV10": 0.16, "r²SCAN": 0.41, "rev-vdW-DF2": 0.11, "PBE0-D3(BJ)": 0.17}, {"member": "HBr", "r²SCAN+rVV10": -0.13, "r²SCAN": 0.17, "rev-vdW-DF2": -0.18, "PBE0-D3(BJ)": -0.19}], "agreement": {"margin": 0.1, "all methods": {"on_each_member's_sign": {"agree": 5, "disagree": 2, "too_close_to_tell": 1}, "on_each_pair's_order": {"agree": 19, "disagree": 1, "too_close_to_tell": 8}}, "r²SCAN against r²SCAN+rVV10": {"on_each_member's_sign": {"agree": 6, "disagree": 1, "too_close_to_tell": 1}, "on_each_pair's_order": {"agree": 22, "disagree": 0, "too_close_to_tell": 6}, "mean_difference": 0.229, "mean_absolute_difference_as_percent_of_the_mean_size": 52.1, "mean_absolute_difference_in_changes_between_members_as_percent_of_their_mean_size": 19.2}, "rev-vdW-DF2 against r²SCAN+rVV10": {"on_each_member's_sign": {"agree": 6, "disagree": 0, "too_close_to_tell": 2}, "on_each_pair's_order": {"agree": 19, "disagree": 0, "too_close_to_tell": 9}, "mean_difference": 0.0275, "mean_absolute_difference_as_percent_of_the_mean_size": 13.7, "mean_absolute_difference_in_changes_between_members_as_percent_of_their_mean_size": 18.9}, "PBE0-D3(BJ) against r²SCAN+rVV10": {"on_each_member's_sign": {"agree": 7, "disagree": 0, "too_close_to_tell": 1}, "on_each_pair's_order": {"agree": 23, "disagree": 0, "too_close_to_tell": 5}, "mean_difference": 0.005, "mean_absolute_difference_as_percent_of_the_mean_size": 19.9, "mean_absolute_difference_in_changes_between_members_as_percent_of_their_mean_size": 24.4}}}, {"quantity": "a typical top over the free gas, in eV", "methods_and_checks": ["Plane-wave PAW DFT in VASP 6.6.1, at Γ, in periodic amorphous cells with no surface, which a learned potential quenched or annealed and DFT relaxed. The learned potential PET-MAD searched the bonds, and r²SCAN+rVV10 repeated a few. The other methods are single points at its structures. A molecule H–Y splits across a bond M–X, to give M–Y and X–H. It reacts, with no second one to help it, and energies have no zero-point term. A top is a path's highest saddle, and its barrier counts from the lowest minimum found before it, inside the film. A lowest value is among the few bonds that DFT repeated, and a typical one is a mean over about three near the potential's median. Energies over the free gas include the strain of making room in a cell of fixed volume, which a surface would spare, and which can outweigh the bonds' own energies in a dense film or for a large molecule. At a metal, Y usually ends among several cations, of which M is only one and needn't be the nearest, so a film's different bonds can give much the same products. In a silicate X may have no second Si, so that the reaction there cuts no bridge between two Si. These reactions missed our thin check against measurements: the lowest energies of reaction were about 1.1 eV (530%) too low, the measured ones lay between our lowest and typical ones, and one of three orders was wrong. In small molecules all four functionals put such tops about 0.2 eV (15%) under CCSD(T)'s, so their agreement doesn't bound the error. A typical value is also unsure by about 0.2 eV (11 to 27%), from the choice of bonds. In films with a metal, a harder search moved values by up to 0.4 eV (about half their size), and a large molecule's typical ones by far more."], "members": [{"member": "H₂", "note": "It's over 2 bonds.", "r²SCAN+rVV10": 1.77, "r²SCAN": 1.86, "rev-vdW-DF2": 1.51, "PBE0-D3(BJ)": 1.93}, {"member": "NH₃", "note": "It's over 3 bonds. The potential found a path of this reaction's own at only 15 of 30 random bonds. A doubt at one of them: The path's stretches weren't all joined by saddles' own descents, so it may have a further hump. A doubt at one of them: The path's stretches weren't all joined by saddles' own descents, so it may have a further hump. The path's own end is only 0.06 eV under its top, so the way on to the products' lowest form may pass higher. A doubt at one of them: With the gas taken from the path's start, the film relaxes to a form 0.52 eV over its first, so energies over the bare film may be too high by as much, and the barrier off by as much.", "r²SCAN+rVV10": 1.47, "r²SCAN": 1.7, "rev-vdW-DF2": 1.45, "PBE0-D3(BJ)": 1.47}, {"member": "H₂O", "note": "It's over 3 bonds. The potential found a path of this reaction's own at only 18 of 30 random bonds. A doubt at one of them: The path's stretches weren't all joined by saddles' own descents, so it may have a further hump.", "r²SCAN+rVV10": 2.09, "r²SCAN": 2.29, "rev-vdW-DF2": 1.78, "PBE0-D3(BJ)": 2.29}, {"member": "CH₃OH", "note": "It's over 3 bonds. A doubt at one of them: With the gas taken from the path's start, the film relaxes to a form 0.14 eV over its first, so energies over the bare film may be too high by as much, and the barrier off by as much.", "r²SCAN+rVV10": 1.96, "r²SCAN": 2.34, "rev-vdW-DF2": 1.74, "PBE0-D3(BJ)": 2.08}, {"member": "HF", "note": "It's over 2 bonds. The potential found a path of this reaction's own at only 6 of 30 random bonds. M and X stay bonded at 2 of them. A doubt at one of them: The path's stretches weren't all joined by saddles' own descents, so it may have a further hump.", "r²SCAN+rVV10": 1.85, "r²SCAN": 1.98, "rev-vdW-DF2": 1.63, "PBE0-D3(BJ)": 2.15}, {"member": "H₂S", "note": "It's over 3 bonds. The potential found a path of this reaction's own at only 14 of 30 random bonds. A doubt at one of them: The path's stretches weren't all joined by saddles' own descents, so it may have a further hump. The path's own end is only 0.18 eV under its top, so the way on to the products' lowest form may pass higher. A doubt at one of them: The path's stretches weren't all joined by saddles' own descents, so it may have a further hump.", "r²SCAN+rVV10": 1.44, "r²SCAN": 1.78, "rev-vdW-DF2": 1.07, "PBE0-D3(BJ)": 1.51}, {"member": "HCl", "note": "It's over 3 bonds. The potential found a path of this reaction's own at only 10 of 30 random bonds. M and X stay bonded at 1 of them. A doubt at one of them: At the top, the gap nearly closes, so a single determinant may be unreliable.", "r²SCAN": 1.66, "rev-vdW-DF2": 1.19, "PBE0-D3(BJ)": 1.56}, {"member": "HBr", "note": "It's over 3 bonds. The potential found a path of this reaction's own at only 10 of 30 random bonds. M and X stay bonded at 1 of them. A doubt at one of them: With the gas taken from the path's start, the film relaxes to a form 0.14 eV over its first, so energies over the bare film may be too high by as much, and the barrier off by as much.", "r²SCAN+rVV10": 1.11, "r²SCAN": 1.42, "rev-vdW-DF2": 0.83, "PBE0-D3(BJ)": 1.21}]}, {"quantity": "a typical barrier, in eV", "methods_and_checks": ["Plane-wave PAW DFT in VASP 6.6.1, at Γ, in periodic amorphous cells with no surface, which a learned potential quenched or annealed and DFT relaxed. The learned potential PET-MAD searched the bonds, and r²SCAN+rVV10 repeated a few. The other methods are single points at its structures. A molecule H–Y splits across a bond M–X, to give M–Y and X–H. It reacts, with no second one to help it, and energies have no zero-point term. A top is a path's highest saddle, and its barrier counts from the lowest minimum found before it, inside the film. A lowest value is among the few bonds that DFT repeated, and a typical one is a mean over about three near the potential's median. Energies over the free gas include the strain of making room in a cell of fixed volume, which a surface would spare, and which can outweigh the bonds' own energies in a dense film or for a large molecule. At a metal, Y usually ends among several cations, of which M is only one and needn't be the nearest, so a film's different bonds can give much the same products. In a silicate X may have no second Si, so that the reaction there cuts no bridge between two Si. These reactions missed our thin check against measurements: the lowest energies of reaction were about 1.1 eV (530%) too low, the measured ones lay between our lowest and typical ones, and one of three orders was wrong. In small molecules all four functionals put such tops about 0.2 eV (15%) under CCSD(T)'s, so their agreement doesn't bound the error. A typical value is also unsure by about 0.2 eV (11 to 27%), from the choice of bonds. In films with a metal, a harder search moved values by up to 0.4 eV (about half their size), and a large molecule's typical ones by far more."], "members": [{"member": "H₂", "note": "It's over 2 bonds.", "r²SCAN+rVV10": 1.77, "r²SCAN": 1.78, "rev-vdW-DF2": 1.49, "PBE0-D3(BJ)": 2.0}, {"member": "NH₃", "note": "It's over 3 bonds. The potential found a path of this reaction's own at only 15 of 30 random bonds. A doubt at one of them: The path's stretches weren't all joined by saddles' own descents, so it may have a further hump. A doubt at one of them: The path's stretches weren't all joined by saddles' own descents, so it may have a further hump. The path's own end is only 0.06 eV under its top, so the way on to the products' lowest form may pass higher. A doubt at one of them: With the gas taken from the path's start, the film relaxes to a form 0.52 eV over its first, so energies over the bare film may be too high by as much, and the barrier off by as much.", "r²SCAN+rVV10": 1.69, "r²SCAN": 1.68, "rev-vdW-DF2": 1.68, "PBE0-D3(BJ)": 1.65}, {"member": "H₂O", "note": "It's over 3 bonds. The potential found a path of this reaction's own at only 18 of 30 random bonds. A doubt at one of them: The path's stretches weren't all joined by saddles' own descents, so it may have a further hump.", "r²SCAN+rVV10": 2.56, "r²SCAN": 2.59, "rev-vdW-DF2": 2.22, "PBE0-D3(BJ)": 2.71}, {"member": "CH₃OH", "note": "It's over 3 bonds. A doubt at one of them: With the gas taken from the path's start, the film relaxes to a form 0.14 eV over its first, so energies over the bare film may be too high by as much, and the barrier off by as much.", "r²SCAN+rVV10": 2.44, "r²SCAN": 2.48, "rev-vdW-DF2": 2.2, "PBE0-D3(BJ)": 2.58}, {"member": "HF", "note": "It's over 2 bonds. The potential found a path of this reaction's own at only 6 of 30 random bonds. M and X stay bonded at 2 of them. A doubt at one of them: The path's stretches weren't all joined by saddles' own descents, so it may have a further hump.", "r²SCAN+rVV10": 2.25, "r²SCAN": 2.26, "rev-vdW-DF2": 2.0, "PBE0-D3(BJ)": 2.47}, {"member": "H₂S", "note": "It's over 3 bonds. The potential found a path of this reaction's own at only 14 of 30 random bonds. A doubt at one of them: The path's stretches weren't all joined by saddles' own descents, so it may have a further hump. The path's own end is only 0.18 eV under its top, so the way on to the products' lowest form may pass higher. A doubt at one of them: The path's stretches weren't all joined by saddles' own descents, so it may have a further hump.", "r²SCAN+rVV10": 1.75, "r²SCAN": 1.77, "rev-vdW-DF2": 1.39, "PBE0-D3(BJ)": 1.9}, {"member": "HCl", "note": "It's over 3 bonds. The potential found a path of this reaction's own at only 10 of 30 random bonds. M and X stay bonded at 1 of them. A doubt at one of them: At the top, the gap nearly closes, so a single determinant may be unreliable.", "r²SCAN+rVV10": 1.79, "r²SCAN": 1.81, "rev-vdW-DF2": 1.59, "PBE0-D3(BJ)": 1.99}, {"member": "HBr", "note": "It's over 3 bonds. The potential found a path of this reaction's own at only 10 of 30 random bonds. M and X stay bonded at 1 of them. A doubt at one of them: With the gas taken from the path's start, the film relaxes to a form 0.14 eV over its first, so energies over the bare film may be too high by as much, and the barrier off by as much.", "r²SCAN+rVV10": 1.44, "r²SCAN": 1.45, "rev-vdW-DF2": 1.21, "PBE0-D3(BJ)": 1.63}], "agreement": {"margin": 0.1, "all methods": {"on_each_member's_sign": {"agree": 8, "disagree": 0}, "on_each_pair's_order": {"agree": 20, "disagree": 2, "too_close_to_tell": 6}}, "r²SCAN against r²SCAN+rVV10": {"on_each_member's_sign": {"agree": 8, "disagree": 0}, "on_each_pair's_order": {"agree": 22, "disagree": 0, "too_close_to_tell": 6}, "mean_difference": 0.0162, "mean_absolute_difference_as_percent_of_the_mean_size": 1.0, "mean_absolute_difference_in_changes_between_members_as_percent_of_their_mean_size": 3.7}, "rev-vdW-DF2 against r²SCAN+rVV10": {"on_each_member's_sign": {"agree": 8, "disagree": 0}, "on_each_pair's_order": {"agree": 21, "disagree": 0, "too_close_to_tell": 7}, "mean_difference": -0.239, "mean_absolute_difference_as_percent_of_the_mean_size": 12.2, "mean_absolute_difference_in_changes_between_members_as_percent_of_their_mean_size": 25.2}, "PBE0-D3(BJ) against r²SCAN+rVV10": {"on_each_member's_sign": {"agree": 8, "disagree": 0}, "on_each_pair's_order": {"agree": 21, "disagree": 0, "too_close_to_tell": 7}, "mean_difference": 0.155, "mean_absolute_difference_as_percent_of_the_mean_size": 8.4, "mean_absolute_difference_in_changes_between_members_as_percent_of_their_mean_size": 18.9}}}, {"quantity": "a typical energy of reaction, in eV", "methods_and_checks": ["Plane-wave PAW DFT in VASP 6.6.1, at Γ, in periodic amorphous cells with no surface, which a learned potential quenched or annealed and DFT relaxed. The learned potential PET-MAD searched the bonds, and r²SCAN+rVV10 repeated a few. The other methods are single points at its structures. A molecule H–Y splits across a bond M–X, to give M–Y and X–H. It reacts, with no second one to help it, and energies have no zero-point term. A top is a path's highest saddle, and its barrier counts from the lowest minimum found before it, inside the film. A lowest value is among the few bonds that DFT repeated, and a typical one is a mean over about three near the potential's median. Energies over the free gas include the strain of making room in a cell of fixed volume, which a surface would spare, and which can outweigh the bonds' own energies in a dense film or for a large molecule. At a metal, Y usually ends among several cations, of which M is only one and needn't be the nearest, so a film's different bonds can give much the same products. In a silicate X may have no second Si, so that the reaction there cuts no bridge between two Si. These reactions missed our thin check against measurements: the lowest energies of reaction were about 1.1 eV (530%) too low, the measured ones lay between our lowest and typical ones, and one of three orders was wrong. In small molecules all four functionals put such tops about 0.2 eV (15%) under CCSD(T)'s, so their agreement doesn't bound the error. A typical value is also unsure by about 0.2 eV (11 to 27%), from the choice of bonds. In films with a metal, a harder search moved values by up to 0.4 eV (about half their size), and a large molecule's typical ones by far more."], "members": [{"member": "H₂", "note": "It's over 2 bonds.", "r²SCAN+rVV10": 0.02, "r²SCAN": 0.1, "rev-vdW-DF2": 0.17, "PBE0-D3(BJ)": -0.07}, {"member": "NH₃", "note": "It's over 3 bonds. The potential found a path of this reaction's own at only 15 of 30 random bonds. A doubt at one of them: With the gas taken from the path's start, the film relaxes to a form 0.52 eV over its first, so energies over the bare film may be too high by as much, and the barrier off by as much.", "r²SCAN+rVV10": 1.26, "r²SCAN": 1.49, "rev-vdW-DF2": 1.24, "PBE0-D3(BJ)": 1.27}, {"member": "H₂O", "note": "It's over 3 bonds. The potential found a path of this reaction's own at only 18 of 30 random bonds.", "r²SCAN+rVV10": 1.09, "r²SCAN": 1.27, "rev-vdW-DF2": 1.06, "PBE0-D3(BJ)": 1.18}, {"member": "CH₃OH", "note": "It's over 3 bonds. A doubt at one of them: With the gas taken from the path's start, the film relaxes to a form 0.14 eV over its first, so energies over the bare film may be too high by as much, and the barrier off by as much.", "r²SCAN+rVV10": 1.11, "r²SCAN": 1.47, "rev-vdW-DF2": 1.01, "PBE0-D3(BJ)": 1.19}, {"member": "HF", "note": "It's over 2 bonds. The potential found a path of this reaction's own at only 6 of 30 random bonds. M and X stay bonded at 2 of them.", "r²SCAN": 1.53, "rev-vdW-DF2": 1.23, "PBE0-D3(BJ)": 1.65}, {"member": "H₂S", "note": "It's over 3 bonds. The potential found a path of this reaction's own at only 14 of 30 random bonds.", "r²SCAN+rVV10": 0.21, "r²SCAN": 0.54, "rev-vdW-DF2": 0.18, "PBE0-D3(BJ)": 0.11}, {"member": "HCl", "note": "It's over 3 bonds. The potential found a path of this reaction's own at only 10 of 30 random bonds. M and X stay bonded at 1 of them.", "r²SCAN+rVV10": 0.56, "r²SCAN": 0.82, "rev-vdW-DF2": 0.53, "PBE0-D3(BJ)": 0.52}, {"member": "HBr", "note": "It's over 3 bonds. The potential found a path of this reaction's own at only 10 of 30 random bonds. M and X stay bonded at 1 of them. A doubt at one of them: With the gas taken from the path's start, the film relaxes to a form 0.14 eV over its first, so energies over the bare film may be too high by as much, and the barrier off by as much.", "r²SCAN+rVV10": 0.28, "r²SCAN": 0.58, "rev-vdW-DF2": 0.12, "PBE0-D3(BJ)": 0.24}]}]}